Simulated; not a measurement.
{"formula": "Ba2RuO3", "space_group": "Immm", "property": "band gap and magnetic moments under pressure", "method": {"name": "r²SCAN, from cells of slightly less and more volume with the shape and atoms relaxed, at 0 K", "program": "dft", "known_error": "In our tests of r²SCAN on nine mostly stiff crystals without moments, the gap's dE/d ln V was on average 1.0 eV from the measured one and its dE/dP 7 meV per GPa, though a soft crystal's error per GPa can be many times that, and those tests say nothing of a magnet's slopes."}, "notes": ["The remaining notes are on the crystal's structure and ground state.", "r²SCAN can choose the wrong magnetic order, or give one to a crystal that really has none."], "caution": "The crystal's structure or ground state is in some doubt; see the notes after the results.", "values": {"gap_slope_with_pressure_meV_per_GPa": -14.0, "gap_slope_with_log_volume_eV": 1.35, "least_direct_gap_slope_with_log_volume_eV": 4.37, "log_moment_slope_with_log_volume": 1.05, "hydrostatic_bulk_modulus_GPa": 96.1}, "structure": {"cell": {"a": 3.923, "b": 4.001, "c": 13.444}, "sites": [["Ba", "4i", 0, 0, 0.3534], ["Ru", "2a", 0, 0, 0], ["O", "2b", 0, 0.5, 0.5], ["O", "4i", 0, 0, 0.1542]], "relaxed_in": "r²SCAN", "starting_structure": "a calculated one from the Open Quantum Materials Database"}, "ground_state": {"method": "r²SCAN", "program": "dft", "energy_above_hull_meV_per_atom": 87, "band_gap_eV": 0.15, "magnetic_order": "antiferromagnetic"}, "notes_on_the_results": {"notes": ["With 1% less and more volume (steps of 0.01 in ln V), and the shape and atoms relaxed, in the same magnetic order, the pressure changes by +0.98 and −0.94 GPa, which is a bulk modulus of 96.1 GPa. Each 1% of volume changes a by 0.33%, b by 0.45% and c by 0.22%.", "The r²SCAN gap changes by −14 meV when squeezed and by +13 meV when stretched, so dE/d ln V is 1.35 eV and dE/dP is −14.0 meV per GPa.", "The least direct gap changes by −44 meV when squeezed and by +43 meV when stretched, so its dE/d ln V is 4.37 eV and its dE/dP is −45.5 meV per GPa.", "The integral of the spin density's size, which is 0.28 μB per atom, changes by −1.05% when squeezed and by +1.04% when stretched, so d ln m/d ln V is 1.05.", "The remaining notes are on the crystal's structure and ground state.", "In its magnetic order, a distortion strains the crystal by up to 1.4% and shifts atoms by up to 0.05 Å, which is averaged out in the structure that is given.", "Without a U, the gap in r²SCAN of a compound with moments on an open d shell can be several times too narrow.", "The ground state leaves out spin–orbit coupling, which is strong on Ru, and can change or remove the moments, and with them the order and any gap."]}, "run_times": {"this_property": ["r²SCAN relaxation in a fixed cell, 9 runs (12 atoms, 200 k-points, spin-polarised): from 16 s (2 steps) to 36 s (4 steps) on 16 vCPUs (AMD EPYC), summing to 3.4 min.", "r²SCAN single point with band energies, 3 runs (12 atoms, 200 k-points, bands at 169 k-points, spin-polarised): 17 to 22 s each on 16 vCPUs (AMD EPYC), summing to 61 s.", "Together these used 71 vCPU-minutes."]}}